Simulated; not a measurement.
{"formula": "Cu2GeTe2Se", "space_group": "Cmc2_1", "property": "electric field gradients and quadrupole couplings", "method": {"name": "r²SCAN+rVV10", "program": "dft", "known_error": "In our tests on 74 crystals, 83 quadrupole couplings of various elements lay typically 10% from the measured ones, and within 25% four times in five, though small ones can be far off."}, "notes": ["The gradients are for atoms at rest. Vzz is the tensor's principal value of largest size. A coupling is the size of eQVzz/h, for the isotope's tabulated quadrupole moment Q (Stone, IAEA, INDC(NDS)-0833, 2021).", "Spin–orbit coupling is left out, which can move the gradients at and beside Te. In our tests it moved some heavy elements' by next to nothing, and Bi's in Bi₂Se₃ by over half.", "The remaining notes are on the crystal's structure and ground state.", "r²SCAN+rVV10 puts Cu's and Ag's filled d levels too high, so such a compound's gap is typically 0.6 to 1.1 eV too narrow, and can close."], "caution": "Some of these results are doubtful; see the notes after them.", "values": {"sites": {"Cu": {"Vzz_1e21_V_per_m2": 1.57, "asymmetry": 0.19, "Vzz_axis": "towards a neighbouring Se", "isotope": "63Cu", "quadrupole_coupling_size_MHz": 8.37, "highest_NQR_line_MHz": 4.21}, "Ge": {"Vzz_1e21_V_per_m2": -7.77, "asymmetry": 0.74, "isotope": "73Ge", "quadrupole_coupling_size_MHz": 36.8, "highest_NQR_line_MHz": 5.85}, "Te": {"Vzz_1e21_V_per_m2": 50.3, "asymmetry": 0.03}, "Se": {"Vzz_1e21_V_per_m2": -26.3, "asymmetry": 0.72}}}, "structure": {"cell": {"a": 12.38, "b": 7.05, "c": 6.774}, "sites": [["Cu", "8b", 0.1579, 0.1754, 0], ["Ge", "4a", 0, 0.3412, 0.4982], ["Te", "8b", 0.1693, 0.1661, 0.6251], ["Se", "4a", 0, 0.3291, 0.1227]], "relaxed_in": "r²SCAN+rVV10", "starting_structure": "a calculated one from the Alexandria database"}, "ground_state": {"method": "r²SCAN+rVV10", "program": "dft", "energy_above_hull_meV_per_atom": 48, "magnetic_order": "none"}, "notes_on_the_results": {"notes": ["By Löwdin's projections, Cu's d orbitals hold 9.80 electrons, and dxy + dx²−y² − (dxz + dyz)/2 − dz² is +0.03, with z along the axis of Vzz. These counts move charge from anions to cations, so they compare only between sites with like neighbours, and to about 0.03 electron. A positive imbalance makes Vzz more positive, but uneven p orbitals, which aren't counted, often outweigh it.", "At Ge, Te and Se, a coarser mesh of k-points may change the gradient by up to a quarter, or by 0.04 × 10²¹ V/m² where it is small."]}, "run_times": {"this_property": ["r²SCAN+rVV10 single point with electric field gradients, 2 runs (12 atoms): 42 s (300 k-points) and 58 s (672 k-points) on 16 vCPUs.", "r²SCAN+rVV10 single point (12 atoms, 300 k-points): 42 s on 16 vCPUs (AMD EPYC).", "Together these used 38 vCPU-minutes."]}}